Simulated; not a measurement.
{"formula": "C7H13EuN2O12", "space_group": "P-1", "property": "Mössbauer parameters", "of": {"nucleus": "151Eu"}, "method": {"name": "r²SCAN+rVV10", "program": "dft", "known_error": "In our tests its isomer shifts missed 26 measured ones by 1.3 mm/s on average, of a range of 14."}, "notes": ["The parameters are for atoms at rest. Velocities are for the γ ray of 21.54 keV. The coupling is eQVzz, for the ground level's tabulated quadrupole moment Q of +903 mb (Stone, IAEA, INDC(NDS)-0833, 2021). A site's number counts its element's sites in the structure's order.", "The isomer shift is against EuF₃, from the density at the nucleus by a straight line that is fitted to the measured shifts of 26 sites. It spreads the shifts of Eu(II) about half as widely again as they are measured. For Eu(III) it has held only in oxides and a fluoride. Beside Cl and Br, r²SCAN left that ion partly divalent, and its shift 4 mm/s too low. We haven't compared this nucleus's calculated couplings with measured ones.", "Spin–orbit coupling is left out, which can move the gradients at and beside Eu. In our tests it moved some heavy elements' by next to nothing, and Bi's in Bi₂Se₃ by over half.", "The gradients are those of the magnetic state, whose order, uneven filling of the orbitals or slight distortion can give a site a gradient or an asymmetry that the structure's symmetry forbids.", "The line was fitted to shifts from −13.6 to +0.8 mm/s, so one outside that range may be further off.", "The remaining notes are on the crystal's structure and ground state.", "r²SCAN puts Eu's filled 4f levels too high, which narrows the gap of a compound of divalent Eu or closes it, and its volume can be 5% too small. It also binds trivalent Eu too weakly, by about 0.6 eV for each Eu atom beyond its usual error, in our test against measurement.", "Beside the open 4f shell of trivalent Ce, Eu or Yb, the gap in r²SCAN+rVV10 usually opens at the 4f levels, and was 4 to 8 times too narrow in our tests on five oxides.", "r²SCAN+rVV10 can choose the wrong magnetic order, or give one to a crystal that really has none."], "caution": "The crystal's structure or ground state is in some doubt; see the notes after the results.", "values": {"sites": {"Eu1": {"isomer_shift_mm_per_s": 1.2, "quadrupole_coupling_mm_per_s": null}, "Eu2": {"isomer_shift_mm_per_s": 1.4, "quadrupole_coupling_mm_per_s": null}}, "mean_isomer_shift_mm_per_s": 1.3}, "structure": {"cell": {"a": 9.314, "b": 10.958, "c": 13.433, "alpha": 89.04, "beta": 87.91, "gamma": 67.26}, "sites": [["N", "2i", 0.0965, 0.3509, 0.3708], ["N", "2i", 0.0987, 0.3431, 0.873], ["N", "2i", 0.2202, 0.5711, 0.1138], ["N", "2i", 0.222, 0.5655, 0.6302], ["H", "2i", 0.0712, 0.0235, 0.1183], ["H", "2i", 0.0756, 0.0162, 0.6166], ["H", "2i", 0.107, 0.1523, 0.1159], ["H", "2i", 0.1127, 0.1439, 0.6179], ["H", "2i", 0.177, 0.744, 0.3805], ["H", "2i", 0.1865, 0.7641, 0.6302], ["H", "2i", 0.1884, 0.7316, 0.8762], ["H", "2i", 0.188, 0.7684, 0.112], ["H", "2i", 0.2109, 0.8734, 0.383], ["H", "2i", 0.2233, 0.8601, 0.874], ["H", "2i", 0.3095, 0.9789, 0.1895], ["H", "2i", 0.3116, 0.9657, 0.6874], ["H", "2i", 0.3198, 0.9721, 0.0399], ["H", "2i", 0.3265, 0.9678, 0.5354], ["H", "2i", 0.3763, 0.7037, 0.2874], ["H", "2i", 0.3881, 0.6959, 0.4729], ["H", "2i", 0.3935, 0.5844, 0.7008], ["H", "2i", 0.3978, 0.6757, 0.7878], ["H", "2i", 0.4023, 0.6887, 0.9714], ["H", "2i", 0.4033, 0.9601, 0.2849], ["H", "2i", 0.4062, 0.9492, 0.7821], ["H", "2i", 0.4197, 0.5712, 0.5404], ["H", "2i", 0.4238, 0.5775, 0.0501], ["H", "2i", 0.4413, 0.5657, 0.232], ["H", "2i", 0.4498, 0.9323, 0.9566], ["H", "2i", 0.4646, 0.9241, 0.4569], ["Eu", "2i", 0.3922, 0.2738, 0.3714], ["Eu", "2i", 0.396, 0.2646, 0.8721], ["C", "2i", 0.0079, 0.4792, 0.3716], ["C", "2i", 0.0113, 0.4717, 0.874], ["C", "2i", 0.0308, 0.2632, 0.3715], ["C", "2i", 0.0319, 0.2559, 0.8769], ["C", "2i", 0.0988, 0.5669, 0.3727], ["C", "2i", 0.1036, 0.5581, 0.8679], ["C", "2i", 0.1304, 0.6938, 0.6295], ["C", "2i", 0.1299, 0.6996, 0.1159], ["C", "2i", 0.1411, 0.1209, 0.3726], ["C", "2i", 0.1425, 0.1131, 0.8725], ["C", "2i", 0.1517, 0.4839, 0.1198], ["C", "2i", 0.1548, 0.4772, 0.6284], ["C", "2i", 0.2583, 0.3382, 0.1206], ["C", "2i", 0.26, 0.3316, 0.6232], ["O", "2i", 0.0274, 0.6894, 0.367], ["O", "2i", 0.0328, 0.6811, 0.8672], ["O", "2i", 0.0862, 0.0336, 0.3732], ["O", "2i", 0.0891, 0.025, 0.8712], ["O", "2i", 0.1552, 0.0562, 0.113], ["O", "2i", 0.1602, 0.048, 0.6119], ["O", "2i", 0.2443, 0.5079, 0.3793], ["O", "2i", 0.2497, 0.4985, 0.8633], ["O", "2i", 0.2615, 0.7761, 0.3869], ["O", "2i", 0.274, 0.7631, 0.8787], ["O", "2i", 0.2843, 0.1013, 0.3725], ["O", "2i", 0.285, 0.2822, 0.5379], ["O", "2i", 0.286, 0.0937, 0.8693], ["O", "2i", 0.2867, 0.2785, 0.0394], ["O", "2i", 0.31, 0.2891, 0.203], ["O", "2i", 0.3125, 0.2725, 0.702], ["O", "2i", 0.4064, 0.9057, 0.7197], ["O", "2i", 0.4077, 0.9221, 0.2196], ["O", "2i", 0.4227, 0.9055, 0.0209], ["O", "2i", 0.4302, 0.9007, 0.5202], ["O", "2i", 0.4386, 0.6552, 0.229], ["O", "2i", 0.4615, 0.6369, 0.5213], ["O", "2i", 0.4625, 0.6186, 0.7329], ["O", "2i", 0.4747, 0.633, 0.021]], "relaxed_in": "r²SCAN+rVV10", "starting_structure": "a measured one from the Crystallography Open Database"}, "ground_state": {"method": "r²SCAN+rVV10", "program": "dft", "energy_above_hull_meV_per_atom": 113, "magnetic_order": "ferromagnetic", "kind_of_order_is_decided_in_this_method": false}, "notes_on_the_results": {"notes": ["At Eu1 the calculation gives a quadrupole coupling eQVzz of −5.96 mm/s, from Vzz = −4.74 along c and η = 0.62, with Vzz in 10²¹ V/m².", "At Eu2 the calculation gives a quadrupole coupling eQVzz of +5.40 mm/s, from Vzz = +4.30 at 50° to its shortest bond (to O) and η = 0.93, with Vzz in 10²¹ V/m².", "No quadrupole coupling is given as a value, since the f shell isn't half full, and this calculation can't be relied on for which of its orbitals are filled.", "No hyperfine field is given, since in our tests at Eu and Gd its contact part was 3 to 8 times the whole measured field.", "The remaining notes are on the crystal's structure and ground state.", "The crystal's relaxation began in space group P2_1/m with 70 atoms in the primitive cell, and didn't keep that symmetry.", "Its Eu has a moment of about 6 μB, which marks it as trivalent, or nearly so. The real trivalent ion has no moment in its ground state, since its orbital moment, which is left out here, cancels its spin. r²SCAN+rVV10 also puts its one empty majority-spin 4f level at or just above the Fermi level, which closes any real gap or makes it far too narrow.", "The magnetic order is undecided, since the lowest states are too close to rank with confidence."]}, "run_times": {"this_property": ["r²SCAN+rVV10 single point with electric field gradients (140 atoms, 40 k-points, spin-polarised): 39 min on 16 vCPUs (AMD EPYC)."]}}